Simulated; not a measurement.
{"formula": "Nb3TeS3", "space_group": "P6_3/m", "property": "random alloy", "of": {"alloy": "Nb3(Te1-xSx)4", "x": 0.75}, "method": {"name": "r²SCAN+rVV10 on a special quasirandom cell of 56 atoms, at 0 K and without the entropy of mixing", "program": "The DFT code, and icet 4.0 for the arrangement", "known_error": "We have no test on such alloys, and in our tests on eight alloys of two metals, the mixing energy missed the measured or fitted one by 17 meV per atom on average, and by 48 in Cu–Au."}, "notes": ["Neither end member was found to have moments, and the cell was calculated without spin.", "The distances are means over each shared site's 4 or 6 nearest atoms.", "Te is spread evenly over 2 kinds of site, though real atoms may prefer one.", "The formation energy is relative to bcc Nb, trigonal Te and orthorhombic S₈."], "values": {"mixing_energy_meV_per_atom": 47.9, "interaction_parameter_eV_per_shared_site": 0.447, "formation_energy_eV_per_atom": -1.078, "density_g_per_cm3": 5.69, "volume_Å3_per_atom": 20.94, "volume_above_vegards_law_percent": 0.6, "mean_nearest_neighbour_distances_Å": {"Nb–Te": 2.81, "Nb–S": 2.56}}, "structure": {"cell": {"a": 9.887, "c": 3.463}, "sites": [["Nb", "6h", 0.487, 0.1104, 0.25], [{"Te": 0.25, "S": 0.75}, "2c", "1/3", "2/3", 0.25], [{"Te": 0.25, "S": 0.75}, "6h", 0.3427, 0.2846, 0.25]], "relaxed_in": "r²SCAN+rVV10", "starting_structure": "one between the relaxed Nb3Te4 and Nb3S4, both begun in the structure of Nb3Te4, which is a measured one from the Crystallography Open Database"}, "ground_state": {"method": "r²SCAN+rVV10", "program": "dft", "energy_above_hull_meV_per_atom": 59}, "notes_on_the_results": {"notes": ["Among measured and predicted phases the hull is of Nb6Te3S5 (P-6) and Nb3S4 (P6_3/m), and lies 11 meV per atom below the end members in this structure, from which the mixing energy is taken.", "The mixing energy takes the end members on the cell's own k-points, and would be 48.0 meV per atom with them on their usual meshes. In our tests on small cells of metals, the k-points left errors of up to 4 meV per atom in the mixing energy.", "The structure is the supercell's average, in Nb3Te4's symmetry, and the atoms lie up to 0.51 Å from its sites. A learned potential took the relaxation's first steps, and DFT finished it."]}, "run_times": {"this_property": ["r²SCAN+rVV10 single point, 5 runs (14 atoms): from 16 s to 55 s (both of those: 160 k-points, spin-polarised, light settings) on 4 vCPUs, summing to 3.0 min.", "r²SCAN+rVV10 relaxation (14 atoms, 160 k-points, 6 steps): 4 s on one H100 GPU.", "r²SCAN+rVV10 single point with band energies (14 atoms, 176 k-points, bands at 80 k-points): 14 s on 16 vCPUs (AMD EPYC).", "r²SCAN+rVV10 single point with density of states (14 atoms, 72 k-points, 576-point k-mesh for the density of states): 21 s on 4 vCPUs (Intel Xeon 6975P-C).", "r²SCAN+rVV10+SOC single point with density of states (14 atoms, 72 k-points, 576-point k-mesh for the density of states): 1.9 min on 16 vCPUs (AMD EPYC).", "The learned potential PET-MAD, first guess at the structure, which DFT may not use (14 atoms): 10 s on 4 vCPUs (Intel Xeon).", "r²SCAN+rVV10 single point, 2 runs (14 atoms): 12 s (176 k-points, light settings) and 19 s (63 k-points, spin-polarised) on 4 vCPUs (AMD EPYC).", "r²SCAN+rVV10 single point, 6 runs: from 7 s (14 atoms, 176 k-points, spin-polarised, light settings) to 2.6 min (56 atoms, 90 k-points) on 16 vCPUs (AMD EPYC), summing to 3.7 min.", "r²SCAN+rVV10 relaxation, 2 runs: 10 s (14 atoms, 176 k-points, 6 steps) and 2.5 min (56 atoms, 48 k-points, 5 steps) on 16 vCPUs (AMD EPYC).", "r²SCAN+rVV10 single point with band energies (14 atoms, 192 k-points, bands at 122 k-points): 9 s on 16 vCPUs (AMD EPYC).", "The learned potential PET-MAD, relaxations of the shaken end members, with the choice of their supercell (56 atoms): 28 s on 4 vCPUs (Intel Xeon).", "icet and the learned potential PET-MAD, search for a special quasirandom structure, and its relaxation to start DFT from (56 atoms): 45 s on 4 vCPUs (Intel Xeon).", "r²SCAN+rVV10 relaxation, unconverged (56 atoms, 48 k-points, 6 steps): 5.0 min on 16 vCPUs (AMD EPYC).", "Together these used 4.0 vCPU-hours and 4 s of an H100.", "Of these, the runs added for a random alloy's supercell (methods run: r²SCAN+rVV10, a learned potential) used 3.5 vCPU-hours and 4 s of an H100.", "A calculation may also rest on runs that weren't added for it.", "Its runs, timed or not, include those on its pure end members."]}}